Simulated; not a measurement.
{"material": "NiGa on SiGe(110)", "family": "metallic compounds on silicon and germanium", "design": {"semiconductor": "SiGe", "face": "(110)", "contact": "NiGa"}, "name": "NiGa on SiGe(110)", "semiconductor": "SiGe", "semiconductor_face": "(110)", "contact": "NiGa", "contact_structure": "CsCl type", "contact_space_group": "Pm-3m", "spin": "none, so any magnetic order is left out", "terminating_element": null, "segregated_element": null, "method": "Periodic cells of alternating semiconductor and contact, each with two interfaces and its own orientation of the contact, which takes the strain. The learned potential PET-MAD chose each cell's endings and arrangement. Our DFT code then relaxed all but the semiconductor's middle in r²SCAN (PAW, 480 eV). A barrier joins r²SCAN's Fermi level to the bulk's HSE06 band edges through the electrostatic potential in that middle, with spin–orbit coupling in the valence edge. It and the interface energy are means of the cell's two interfaces. The interface energy is against the bulk semiconductor and the strained contact, whose strain energy is the learned potential's, at the chemical potentials given, which are in the middle of any range that is left free, and against the pure element for any added atoms. That with no reservoir has each cell at the potentials that favour it least, of those that the two crystals allow. A relaxation has settled once its forces are under 0.12 eV/Å and the next step promises under 0.03 eV, or once they are under 0.35 eV/Å and two steps have gained under 0.03 eV.", "check_against_measurements": {"summary": "This method failed its comparison with measurements on such contacts. Against published barriers of 12 compound contacts on Si and Ge, half of them sputtered nitrides and most with one reading, it was 0.30 eV off (root mean square). The difference between two contacts was 0.36 eV off, which is worse than the 0.26 eV of predicting none, and had the right sign in only 7 of 18 pairs that differ by 0.2 eV or more. Three of the nitrides, including the worst miss, had an amorphous layer at the interface, which the calculation lacks, but it fails without them too. SiGe and interface energies are unchecked. So these values are this method's, and aren't known to be a real contact's.", "properties": {}}, "notes": ["every interface is clean and at 0 K; the search lets the outer 3 to 4 Å of each crystal mix, which for a reactive metal can take up most or all of the contact, as that may be only 11 Å thick", "the search is short and can miss the lowest arrangement, and the barriers have no image lowering or band bending", "the k-mesh is shifted to leave out the zone's centre, so states at a band's very edge aren't sampled; a negative barrier means that the Fermi level lies in the band, and its size is rough", "VASP supplied the band edges' small steps from the k-mesh to the true extrema, and the spin–orbit shift", "SiGe is an ordered crystal, which stands for the alloy with equal parts"], "caution": "Some of these results are doubtful; see the notes after them.", "electron_barrier_eV": 0.66, "hole_barrier_eV": 0.37, "hse06_band_gap_eV": 1.03, "interface_energy_J_per_m2": 0.62, "interface_energy_with_no_reservoir_J_per_m2": 0.96, "values_are": "means over the cells", "cells_without_a_result": 0, "barrier_standard_error_eV": 0.1, "barrier_standard_error_is": "from the 0.14 eV by which such a contact's cells usually scatter", "chemical_potentials_against_the_elements_eV": {"Si": 0.01, "Ge": 0.01, "Ni": -0.36, "Ga": -0.36}, "cells": [{"contact_face": "(100)", "contact_strains_percent": [2.2, -3.7], "area_angstrom2": 65.2, "formula": "Ga32Ge39Ni41Si40", "electron_barrier_eV": 0.62, "hole_barrier_eV": 0.41, "interface_energy_J_per_m2": 0.71, "k_mesh": [6, 2, 1], "largest_force_eV_per_angstrom": 0.056, "relaxation_settled": true, "thickest_mixed_layer_angstrom": 0.4, "contact_atoms": 73, "contact_atoms_over_3.6_angstrom_from_the_semiconductors": 42, "structure_from_the_learned_potential": {"lattice_angstrom": [[0.0, 5.545, 0.0], [-11.762, 0.0, 0.0], [-0.991, -0.031, 38.751]], "species": ["Ni", "Ni", "Ni", "Ni", "Ni", "Ni", "Ni", "Ni", "Ga", "Ga", "Ga", "Ga", "Ga", "Ga", "Ga", "Ga", "Ni", "Ni", "Ni", "Ni", "Ni", "Ni", "Ni", "Ni", "Si", "Si", "Si", "Ge", "Ge", "Ge", "Ge", "Si", "Ge", "Ge", "Si", "Si", "Si", "Ge", "Si", "Si", "Ge", "Ge", "Si", "Si", "Si", "Ge", "Ge", "Ge", "Si", "Si", "Si", "Ge", "Ge", "Ge", "Si", "Si", "Si", "Ge", "Ge", "Ge", "Si", "Si", "Si", "Ge", "Ge", "Ge", "Si", "Si", "Si", "Ge", "Ge", "Ge", "Si", "Si", "Si", "Ge", "Ge", "Ge", "Si", "Si", "Si", "Ge", "Ge", "Ge", "Ge", "Ge", "Ge", "Si", "Si", "Si", "Si", "Si", "Si", "Ge", "Ge", "Ge", "Ge", "Ge", "Ge", "Si", "Si", "Si", "Ni", "Si", "Ni", "Ni", "Ni", "Ni", "Ni", "Ni", "Ni", "Ni", "Ga", "Ga", "Ga", "Ga", "Ga", "Ga", "Ga", "Ga", "Ni", "Ni", "Ni", "Ni", "Ni", "Ni", "Ni", "Ni", "Ga", "Ga", "Ga", "Ga", "Ga", "Ga", "Ga", "Ga", "Ni", "Ni", "Ni", "Ni", "Ni", "Ni", "Ni", "Ni", "Ga", "Ga", "Ga", "Ga", "Ga", "Ga", "Ga", "Ga"], "cartesian_positions_angstrom": [[-7.32, 0.604, -16.247], [-4.428, 3.395, -16.332], [-4.419, 0.605, -16.322], [-7.305, 3.392, -16.244], [-10.323, 0.628, -16.223], [-1.446, 0.632, -16.294], [-1.431, 3.383, -16.294], [-10.344, 3.381, -16.206], [-2.92, 2.02, -14.898], [-8.831, 2.018, -14.85], [-8.775, 4.759, -14.85], [-2.975, 4.76, -14.901], [-5.844, 1.986, -14.869], [-11.785, 4.797, -14.823], [-5.852, 4.772, -14.709], [-11.778, 1.994, -14.649], [-10.181, 0.564, -13.364], [-1.594, 0.565, -13.374], [-4.351, 0.683, -13.361], [-7.376, 0.685, -13.357], [-7.293, 3.291, -13.307], [-1.515, 3.454, -13.315], [-10.274, 3.454, -13.316], [-4.42, 3.295, -13.301], [-5.861, 1.97, -12.1], [-8.946, 2.04, -12.097], [-2.806, 2.03, -12.087], [-11.769, 4.768, -12.008], [-3.164, 4.727, -11.939], [-8.578, 4.715, -11.949], [-5.875, 1.193, -9.843], [-11.758, 0.217, -9.853], [-2.053, 1.506, -9.789], [-9.696, 1.505, -9.796], [-3.821, 5.459, -9.722], [-7.93, 5.458, -9.729], [-5.878, 2.675, -7.903], [-11.756, 4.268, -7.91], [-9.824, 2.837, -7.838], [-1.929, 2.838, -7.832], [-3.935, 4.087, -7.798], [-7.817, 4.088, -7.802], [0.002, 0.009, -5.885], [-7.836, -0.004, -5.884], [-3.922, -0.003, -5.883], [-1.948, 1.394, -5.895], [-9.806, 1.395, -5.897], [-5.878, 1.376, -5.882], [-9.802, 2.772, -3.921], [-5.881, 2.772, -3.921], [-1.96, 2.772, -3.921], [0.0, 4.158, -3.921], [-7.841, 4.158, -3.921], [-3.921, 4.158, -3.921], [-7.841, 0.0, -1.96], [-3.921, 0.0, -1.96], [0.0, 0.0, -1.96], [-9.802, 1.386, -1.96], [-5.881, 1.386, -1.96], [-1.96, 1.386, -1.96], [-5.881, 2.772, 0.0], [-1.96, 2.772, 0.0], [-9.802, 2.772, 0.0], [-7.841, 4.158, 0.0], [-3.921, 4.158, 0.0], [0.0, 4.158, 0.0], [-3.921, 0.0, 1.96], [0.0, 0.0, 1.96], [-7.841, 0.0, 1.96], [-5.881, 1.386, 1.96], [-1.96, 1.386, 1.96], [-9.802, 1.386, 1.96], [-1.96, 2.772, 3.921], [-9.802, 2.772, 3.921], [-5.881, 2.772, 3.921], [-3.921, 4.158, 3.921], [0.0, 4.158, 3.921], [-7.841, 4.158, 3.921], [-0.014, 0.017, 5.851], [-7.836, 0.017, 5.852], [-3.925, -0.005, 5.906], [-1.981, 1.404, 5.913], [-9.804, 1.381, 5.89], [-5.867, 1.403, 5.913], [-11.749, 4.113, 7.745], [-7.864, 4.114, 7.747], [-3.926, 4.206, 7.923], [-1.973, 2.808, 7.893], [-5.881, 2.808, 7.892], [-9.808, 2.732, 7.882], [-11.758, 5.532, 9.617], [-7.859, 5.532, 9.621], [-3.928, 0.156, 9.832], [-5.968, 1.43, 9.852], [-1.886, 1.43, 9.851], [-9.808, 1.364, 9.897], [-0.157, 4.487, 11.724], [-7.694, 4.488, 11.73], [-3.93, 5.008, 12.125], [-6.413, 2.005, 12.213], [-1.448, 2.006, 12.212], [-9.809, 1.6, 12.396], [-9.808, 4.886, 12.624], [-3.927, 2.61, 13.012], [-2.008, 4.008, 13.026], [-5.847, 4.003, 13.036], [-0.098, 0.596, 13.39], [-7.76, 0.594, 13.399], [-11.299, 3.05, 13.463], [-8.32, 3.048, 13.464], [-5.2, 0.749, 13.772], [-2.662, 0.746, 13.771], [-9.802, 4.715, 14.953], [-9.804, 1.918, 15.072], [-3.929, 4.661, 15.209], [-1.043, 4.713, 15.145], [-6.805, 4.717, 15.157], [-1.04, 2.015, 15.177], [-6.811, 2.019, 15.186], [-3.931, 2.022, 15.458], [-8.392, 0.542, 16.509], [-11.223, 0.542, 16.499], [-8.368, 3.358, 16.547], [-11.247, 3.358, 16.538], [-2.398, 0.584, 16.698], [-5.458, 0.586, 16.715], [-5.449, 3.381, 16.81], [-2.408, 3.381, 16.797], [-6.971, 4.755, 18.113], [-3.919, 4.771, 18.154], [-0.883, 4.757, 18.097], [-9.812, 4.731, 18.041], [-6.972, 1.957, 18.104], [-3.919, 1.958, 18.18], [-0.882, 1.956, 18.089], [-9.811, 1.956, 18.031], [-5.454, 3.361, 19.548], [-2.379, 3.36, 19.542], [-11.217, 3.35, 19.569], [-8.422, 3.35, 19.577], [-5.454, 0.586, 19.564], [-2.379, 0.59, 19.564], [-11.214, 0.585, 19.586], [-8.424, 0.581, 19.588], [-6.906, 4.741, 21.006], [-3.908, 4.742, 20.976], [-0.948, 4.743, 21.017], [-9.824, 4.734, 21.08], [-6.904, 1.968, 20.995], [-3.914, 1.976, 20.981], [-0.949, 1.974, 21.026], [-9.819, 1.974, 21.082]]}, "structure_relaxed_in_r2scan": {"lattice_angstrom": [[0.0, 5.545, 0.0], [-11.762, 0.0, 0.0], [-1.004, -0.033, 38.694]], "species": ["Ni", "Ni", "Ni", "Ni", "Ni", "Ni", "Ni", "Ni", "Ga", "Ga", "Ga", "Ga", "Ga", "Ga", "Ga", "Ga", "Ni", "Ni", "Ni", "Ni", "Ni", "Ni", "Ni", "Ni", "Si", "Si", "Si", "Ge", "Ge", "Ge", "Ge", "Si", "Ge", "Ge", "Si", "Si", "Si", "Ge", "Si", "Si", "Ge", "Ge", "Si", "Si", "Si", "Ge", "Ge", "Ge", "Si", "Si", "Si", "Ge", "Ge", "Ge", "Si", "Si", "Si", "Ge", "Ge", "Ge", "Si", "Si", "Si", "Ge", "Ge", "Ge", "Si", "Si", "Si", "Ge", "Ge", "Ge", "Si", "Si", "Si", "Ge", "Ge", "Ge", "Si", "Si", "Si", "Ge", "Ge", "Ge", "Ge", "Ge", "Ge", "Si", "Si", "Si", "Si", "Si", "Si", "Ge", "Ge", "Ge", "Ge", "Ge", "Ge", "Si", "Si", "Si", "Ni", "Si", "Ni", "Ni", "Ni", "Ni", "Ni", "Ni", "Ni", "Ni", "Ga", "Ga", "Ga", "Ga", "Ga", "Ga", "Ga", "Ga", "Ni", "Ni", "Ni", "Ni", "Ni", "Ni", "Ni", "Ni", "Ga", "Ga", "Ga", "Ga", "Ga", "Ga", "Ga", "Ga", "Ni", "Ni", "Ni", "Ni", "Ni", "Ni", "Ni", "Ni", "Ga", "Ga", "Ga", "Ga", "Ga", "Ga", "Ga", "Ga"], "cartesian_positions_angstrom": [[-7.32, 0.605, -16.211], [-4.428, 3.39, -16.312], [-4.387, 0.608, -16.276], [-7.269, 3.395, -16.216], [-10.318, 0.627, -16.183], [-1.47, 0.636, -16.242], [-1.423, 3.384, -16.264], [-10.375, 3.388, -16.174], [-2.924, 2.033, -14.865], [-8.828, 2.032, -14.837], [-8.77, 4.75, -14.836], [-2.982, 4.749, -14.869], [-5.836, 1.978, -14.852], [-11.801, 4.81, -14.806], [-5.841, 4.776, -14.67], [-11.786, 1.996, -14.605], [-10.158, 0.561, -13.358], [-1.612, 0.564, -13.358], [-4.336, 0.685, -13.337], [-7.403, 0.693, -13.338], [-7.272, 3.276, -13.302], [-1.526, 3.473, -13.289], [-10.289, 3.474, -13.315], [-4.423, 3.278, -13.276], [-5.86, 1.952, -12.11], [-8.95, 2.067, -12.089], [-2.811, 2.041, -12.061], [-11.772, 4.796, -12.028], [-3.169, 4.712, -11.92], [-8.581, 4.688, -11.95], [-5.883, 1.196, -9.838], [-11.762, 0.207, -9.841], [-2.06, 1.501, -9.783], [-9.701, 1.501, -9.805], [-3.828, 5.462, -9.706], [-7.938, 5.458, -9.728], [-5.884, 2.669, -7.89], [-11.76, 4.266, -7.901], [-9.823, 2.834, -7.838], [-1.937, 2.839, -7.827], [-3.946, 4.084, -7.794], [-7.82, 4.088, -7.804], [0.002, 0.01, -5.881], [-7.838, -0.005, -5.886], [-3.925, -0.003, -5.883], [-1.947, 1.394, -5.895], [-9.813, 1.396, -5.898], [-5.882, 1.371, -5.878], [-9.802, 2.772, -3.921], [-5.881, 2.772, -3.921], [-1.96, 2.772, -3.921], [0.0, 4.158, -3.921], [-7.841, 4.158, -3.921], [-3.921, 4.158, -3.921], [-7.841, 0.0, -1.96], [-3.921, 0.0, -1.96], [0.0, 0.0, -1.96], [-9.802, 1.386, -1.96], [-5.881, 1.386, -1.96], [-1.96, 1.386, -1.96], [-5.881, 2.772, 0.0], [-1.96, 2.772, 0.0], [-9.802, 2.772, 0.0], [-7.841, 4.158, 0.0], [-3.921, 4.158, 0.0], [0.0, 4.158, 0.0], [-3.921, 0.0, 1.96], [0.0, 0.0, 1.96], [-7.841, 0.0, 1.96], [-5.881, 1.386, 1.96], [-1.96, 1.386, 1.96], [-9.802, 1.386, 1.96], [-1.96, 2.772, 3.921], [-9.802, 2.772, 3.921], [-5.881, 2.772, 3.921], [-3.921, 4.158, 3.921], [0.0, 4.158, 3.921], [-7.841, 4.158, 3.921], [-0.005, 0.014, 5.854], [-7.836, 0.014, 5.854], [-3.921, -0.006, 5.906], [-1.978, 1.4, 5.915], [-9.801, 1.382, 5.89], [-5.864, 1.4, 5.913], [-11.744, 4.111, 7.745], [-7.858, 4.113, 7.747], [-3.921, 4.204, 7.922], [-1.962, 2.806, 7.891], [-5.879, 2.807, 7.887], [-9.8, 2.731, 7.884], [-11.755, 5.526, 9.617], [-7.84, 5.522, 9.624], [-3.921, 0.157, 9.83], [-5.968, 1.445, 9.862], [-1.872, 1.439, 9.864], [-9.798, 1.352, 9.893], [-0.128, 4.481, 11.732], [-7.695, 4.478, 11.744], [-3.922, 5.024, 12.136], [-6.463, 2.043, 12.205], [-1.394, 2.036, 12.213], [-9.801, 1.594, 12.369], [-9.8, 4.904, 12.667], [-3.908, 2.65, 13.06], [-1.996, 4.01, 13.052], [-5.827, 3.993, 13.084], [-0.09, 0.603, 13.401], [-7.758, 0.607, 13.396], [-11.278, 3.025, 13.448], [-8.326, 3.03, 13.457], [-5.196, 0.789, 13.719], [-2.656, 0.777, 13.74], [-9.804, 4.692, 14.98], [-9.802, 1.893, 15.043], [-3.941, 4.631, 15.12], [-1.012, 4.712, 15.15], [-6.85, 4.719, 15.158], [-1.031, 2.035, 15.16], [-6.824, 2.031, 15.169], [-3.941, 1.985, 15.449], [-8.401, 0.554, 16.519], [-11.213, 0.552, 16.498], [-8.383, 3.345, 16.541], [-11.235, 3.347, 16.53], [-2.364, 0.578, 16.631], [-5.508, 0.585, 16.662], [-5.432, 3.382, 16.78], [-2.434, 3.384, 16.762], [-6.975, 4.75, 18.097], [-3.924, 4.78, 18.102], [-0.892, 4.755, 18.072], [-9.819, 4.726, 18.05], [-6.972, 1.96, 18.092], [-3.921, 1.959, 18.147], [-0.896, 1.956, 18.072], [-9.82, 1.959, 18.045], [-5.465, 3.357, 19.505], [-2.375, 3.359, 19.499], [-11.236, 3.358, 19.567], [-8.417, 3.352, 19.578], [-5.427, 0.588, 19.516], [-2.414, 0.587, 19.52], [-11.232, 0.576, 19.575], [-8.427, 0.579, 19.572], [-6.892, 4.754, 20.976], [-3.918, 4.735, 20.952], [-0.979, 4.753, 20.988], [-9.831, 4.734, 21.069], [-6.897, 1.955, 20.968], [-3.921, 1.98, 20.955], [-0.971, 1.963, 20.998], [-9.831, 1.976, 21.066]]}}, {"contact_face": "(110)", "contact_strains_percent": [-3.7, -3.7], "area_angstrom2": 43.5, "formula": "Ga24Ge26Ni28Si27", "electron_barrier_eV": 0.7, "hole_barrier_eV": 0.33, "interface_energy_J_per_m2": 0.52, "rough_electron_barriers_at_the_semiconductors_upper_and_lower_faces_from_the_field_in_its_middle_eV": [0.83, 0.57], "k_mesh": [4, 4, 1], "largest_force_eV_per_angstrom": 0.113, "relaxation_settled": true, "thickest_mixed_layer_angstrom": 2.0, "contact_atoms": 52, "contact_atoms_over_3.6_angstrom_from_the_semiconductors": 32, "structure_from_the_learned_potential": {"lattice_angstrom": [[3.921, 5.545, 0.0], [-3.921, 5.545, 0.0], [1.8, -1.122, 39.889]], "species": ["Ga", "Ga", "Ga", "Ga", "Ni", "Ni", "Ni", "Ni", "Ni", "Ni", "Ga", "Ni", "Ga", "Ga", "Ni", "Si", "Si", "Ge", "Ge", "Ge", "Ge", "Si", "Si", "Si", "Si", "Ge", "Ge", "Si", "Si", "Ge", "Ge", "Si", "Si", "Ge", "Ge", "Si", "Si", "Ge", "Ge", "Si", "Si", "Ge", "Ge", "Si", "Si", "Ge", "Ge", "Si", "Si", "Ge", "Ge", "Si", "Si", "Ge", "Ge", "Ge", "Si", "Ge", "Si", "Si", "Si", "Ge", "Ge", "Ge", "Ge", "Si", "Ni", "Ga", "Ni", "Ni", "Ni", "Si", "Ni", "Si", "Ni", "Ga", "Ni", "Ga", "Ni", "Ga", "Ga", "Ni", "Ga", "Ni", "Ga", "Ni", "Ga", "Ni", "Ga", "Ni", "Ga", "Ni", "Ga", "Ni", "Ga", "Ni", "Ga", "Ni", "Ga", "Ni", "Ga", "Ni", "Ga", "Ni", "Ga"], "cartesian_positions_angstrom": [[1.86, 2.924, -15.819], [1.777, 5.624, -15.801], [-2.102, 5.604, -15.752], [1.703, 8.477, -15.666], [-0.158, 1.476, -15.941], [-0.169, 4.22, -15.942], [-0.168, 9.862, -15.991], [-0.172, 7.012, -15.822], [-2.165, 7.121, -13.884], [1.89, 6.956, -13.81], [-0.238, 2.85, -13.926], [1.61, 4.304, -13.656], [-0.059, 11.076, -13.745], [-0.214, 5.908, -13.534], [-0.095, 8.521, -13.72], [1.95, 8.204, -11.934], [-1.907, 8.215, -11.938], [0.023, 4.156, -11.64], [0.056, 9.65, -11.654], [1.976, 6.938, -9.866], [-1.956, 6.945, -9.862], [0.007, 5.581, -9.755], [0.009, 11.101, -9.798], [1.972, 8.307, -7.878], [-1.96, 8.316, -7.879], [0.004, 4.162, -7.823], [0.01, 9.696, -7.845], [-3.918, 5.544, -5.886], [0.0, 5.552, -5.874], [-1.959, 6.939, -5.898], [1.966, 6.935, -5.895], [-1.96, 8.317, -3.921], [-1.96, 2.772, -3.921], [0.0, 9.703, -3.921], [0.0, 4.158, -3.921], [0.0, 0.0, -1.96], [0.0, 5.545, -1.96], [-1.96, 6.931, -1.96], [1.96, 6.931, -1.96], [-1.96, 8.317, 0.0], [-1.96, 2.772, 0.0], [0.0, 9.703, 0.0], [0.0, 4.158, 0.0], [-3.921, 5.545, 1.96], [0.0, 5.545, 1.96], [-1.96, 6.931, 1.96], [1.96, 6.931, 1.96], [1.96, 2.772, 3.921], [-1.96, 2.772, 3.921], [0.0, 9.703, 3.921], [0.0, 4.158, 3.921], [-3.923, 5.526, 5.878], [-0.003, 5.568, 5.889], [-1.983, 6.938, 5.898], [1.981, 6.937, 5.898], [-0.009, 9.602, 7.778], [-1.911, 2.795, 7.865], [0.009, 4.235, 7.884], [-2.017, 8.299, 7.889], [0.002, 10.984, 9.681], [-0.045, 5.725, 9.806], [2.045, 6.952, 9.817], [-2.075, 7.031, 9.945], [-0.563, 10.072, 11.847], [0.118, 4.614, 11.885], [-0.58, 1.572, 11.916], [1.478, 2.727, 11.898], [-2.416, 4.551, 13.398], [-0.31, 8.502, 13.594], [-0.442, 3.029, 13.614], [1.672, 4.669, 13.656], [1.57, 7.093, 13.72], [-0.51, 5.963, 13.702], [-2.307, 7.409, 13.934], [1.623, 8.709, 15.513], [-0.505, 10.064, 15.497], [-2.301, 5.814, 15.616], [-0.152, 4.446, 15.627], [1.606, 6.038, 15.782], [-0.26, 1.778, 15.706], [-0.428, 7.39, 15.778], [-0.318, 8.71, 17.819], [1.644, 7.308, 17.784], [3.616, 5.89, 17.697], [-2.275, 4.503, 17.67], [-0.316, 3.139, 17.829], [-2.282, 7.326, 17.706], [-0.322, 5.895, 17.733], [1.646, 4.5, 17.731], [1.647, 3.147, 19.867], [-0.32, 7.291, 19.869], [1.634, 5.905, 19.876], [-0.319, 10.099, 19.873], [1.636, 8.693, 19.786], [-0.316, 1.741, 19.885], [-2.27, 5.915, 19.749], [-0.317, 4.528, 19.882], [-0.31, 3.129, 22.016], [-2.278, 7.283, 21.901], [-0.314, 5.908, 21.997], [1.642, 4.54, 21.958], [-0.318, 8.69, 21.966], [1.642, 7.297, 21.925], [3.593, 5.937, 22.044], [-2.278, 4.539, 21.869]]}, "structure_relaxed_in_r2scan": {"lattice_angstrom": [[3.921, 5.545, 0.0], [-3.921, 5.545, 0.0], [1.775, -1.081, 39.937]], "species": ["Ga", "Ga", "Ga", "Ga", "Ni", "Ni", "Ni", "Ni", "Ni", "Ni", "Ga", "Ni", "Ga", "Ga", "Ni", "Si", "Si", "Ge", "Ge", "Ge", "Ge", "Si", "Si", "Si", "Si", "Ge", "Ge", "Si", "Si", "Ge", "Ge", "Si", "Si", "Ge", "Ge", "Si", "Si", "Ge", "Ge", "Si", "Si", "Ge", "Ge", "Si", "Si", "Ge", "Ge", "Si", "Si", "Ge", "Ge", "Si", "Si", "Ge", "Ge", "Ge", "Si", "Ge", "Si", "Si", "Si", "Ge", "Ge", "Ge", "Ge", "Si", "Ni", "Ga", "Ni", "Ni", "Ni", "Si", "Ni", "Si", "Ni", "Ga", "Ni", "Ga", "Ni", "Ga", "Ga", "Ni", "Ga", "Ni", "Ga", "Ni", "Ga", "Ni", "Ga", "Ni", "Ga", "Ni", "Ga", "Ni", "Ga", "Ni", "Ga", "Ni", "Ga", "Ni", "Ga", "Ni", "Ga", "Ni", "Ga"], "cartesian_positions_angstrom": [[1.928, 2.922, -15.738], [1.822, 5.576, -15.752], [-2.064, 5.561, -15.678], [1.731, 8.446, -15.681], [-0.106, 1.443, -15.944], [-0.132, 4.175, -15.956], [-0.11, 9.849, -16.086], [-0.135, 6.959, -15.825], [-2.164, 7.12, -13.813], [1.877, 6.954, -13.786], [-0.241, 2.826, -13.916], [1.587, 4.271, -13.578], [-0.074, 11.065, -13.762], [-0.213, 5.903, -13.493], [-0.085, 8.539, -13.776], [1.925, 8.214, -11.921], [-1.95, 8.235, -11.866], [-0.018, 4.152, -11.588], [0.009, 9.645, -11.647], [1.959, 6.947, -9.849], [-1.979, 6.956, -9.813], [-0.014, 5.606, -9.72], [-0.006, 11.122, -9.778], [1.962, 8.32, -7.87], [-1.973, 8.336, -7.855], [-0.01, 4.176, -7.81], [-0.002, 9.707, -7.846], [-3.921, 5.545, -5.884], [-0.004, 5.556, -5.865], [-1.965, 6.945, -5.892], [1.96, 6.942, -5.896], [-1.96, 8.317, -3.921], [-1.96, 2.772, -3.921], [0.0, 9.703, -3.921], [0.0, 4.158, -3.921], [0.0, 0.0, -1.96], [0.0, 5.545, -1.96], [-1.96, 6.931, -1.96], [1.96, 6.931, -1.96], [-1.96, 8.317, 0.0], [-1.96, 2.772, 0.0], [0.0, 9.703, 0.0], [0.0, 4.158, 0.0], [-3.921, 5.545, 1.96], [0.0, 5.545, 1.96], [-1.96, 6.931, 1.96], [1.96, 6.931, 1.96], [1.96, 2.772, 3.921], [-1.96, 2.772, 3.921], [0.0, 9.703, 3.921], [0.0, 4.158, 3.921], [-3.927, 5.515, 5.866], [-0.005, 5.567, 5.881], [-1.989, 6.929, 5.884], [1.979, 6.93, 5.884], [-0.016, 9.581, 7.744], [-1.915, 2.795, 7.824], [0.009, 4.226, 7.86], [-2.021, 8.281, 7.865], [-0.024, 10.979, 9.632], [-0.044, 5.716, 9.783], [2.04, 6.953, 9.775], [-2.091, 7.008, 9.922], [-0.573, 10.071, 11.81], [0.112, 4.635, 11.88], [-0.609, 1.604, 11.869], [1.472, 2.73, 11.88], [-2.402, 4.536, 13.363], [-0.313, 8.519, 13.595], [-0.438, 3.034, 13.595], [1.7, 4.692, 13.62], [1.556, 7.092, 13.696], [-0.506, 5.929, 13.725], [-2.29, 7.417, 13.918], [1.638, 8.7, 15.461], [-0.501, 10.056, 15.483], [-2.296, 5.825, 15.581], [-0.15, 4.442, 15.629], [1.607, 6.026, 15.77], [-0.26, 1.783, 15.693], [-0.412, 7.397, 15.778], [-0.313, 8.698, 17.85], [1.658, 7.308, 17.767], [3.629, 5.89, 17.693], [-2.274, 4.498, 17.63], [-0.31, 3.156, 17.82], [-2.282, 7.347, 17.685], [-0.31, 5.906, 17.75], [1.659, 4.498, 17.74], [1.645, 3.156, 19.924], [-0.322, 7.29, 19.93], [1.638, 5.915, 19.866], [-0.317, 10.104, 19.923], [1.634, 8.712, 19.739], [-0.311, 1.746, 19.908], [-2.272, 5.906, 19.668], [-0.316, 4.54, 19.923], [-0.274, 3.141, 22.053], [-2.267, 7.265, 21.918], [-0.286, 5.931, 22.15], [1.653, 4.56, 21.984], [-0.326, 8.694, 22.054], [1.66, 7.314, 21.913], [3.599, 5.936, 22.152], [-2.262, 4.56, 21.851]]}}], "notes_on_the_results": {"notes": ["in 1 of its 2 cells the two crystals have mixed, so the interface isn't abrupt: the barrier there is that of the mixed layer found, and not of the contact's own crystal and face, and the interface energy includes the heat of that reaction, as far as this thin cell and short search let it go", "the search could add or remove atoms at the chemical potentials given, as if from a reservoir, and the interface energy includes what that gained; had the two crystals been their only source, with pure elements left over, the same cells would give 0.96 J/m², or less if those elements reacted in turn"]}, "run_times": ["structure search with the learned potential PET-MAD, 3 runs (105 to 160 atoms): 608 to 949 s each on 16 vCPUs (AMD EPYC).", "r²SCAN relaxation in our DFT code, 2 runs (105 to 152 atoms): 72 to 131 s each on 16 vCPUs (AMD EPYC).", "r²SCAN single point in our DFT code (152 atoms): 810 s on 16 vCPUs (AMD EPYC).", "r²SCAN single point in our DFT code (105 atoms): 186 s on 16 vCPUs (Intel Xeon)."]}